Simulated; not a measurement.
{"formula": "RbCoOs2O8", "space_group": "C2/m", "property": "band gap", "method": {"name": "HSE06, without phonons or spin–orbit coupling", "program": "dft", "known_error": "In our tests HSE06 left no gap in two magnets that are measured to have one of about 1 eV or more."}, "notes": ["The calculation keeps the crystal's symmetry, so it could miss a gap that needs orbitals or charges to order, or atoms to pair.", "Spin–orbit coupling, which is left out, can open a gap in a partly filled 4d or 5d shell.", "An atomic sphere holds only a third to three quarters of a 4d or 5d ion's spin.", "The remaining notes are on the crystal's structure and ground state.", "The magnetic orders were compared without spin–orbit coupling, which is strong on Os, and can change which is lowest.", "r²SCAN+U can choose the wrong magnetic order, or give one to a crystal that really has none."], "caution": "The crystal's structure or ground state is in some doubt; see the notes after the results.", "values": {"band_gap_eV": 0.0, "sizes_of_the_largest_moments_within_atomic_spheres_μB": {"Co": 2.52, "Os": 0.48, "O": 0.14}}, "structure": {"cell": {"a": 8.315, "b": 5.865, "c": 8.195, "beta": 96.24}, "sites": [["Rb", "2a", 0, 0, 0], ["Co", "2c", 0, 0, 0.5], ["Os", "4i", 0.3904, 0, 0.7028], ["O", "4i", 0.2433, 0, 0.5303], ["O", "4i", 0.3251, 0, 0.898], ["O", "8j", -0.0008, 0.2439, 0.3159]], "relaxed_in": "r²SCAN+U (U = 2.3 eV on Co)", "starting_structure": "a calculated one from the Alexandria database"}, "ground_state": {"method": "r²SCAN+U", "program": "dft", "energy_above_hull_meV_per_atom": 116, "band_gap_eV": 0.0, "band_gap_with_spin_orbit_eV": 0.0, "magnetic_order": "antiferromagnetic"}, "notes_on_the_results": {"notes": ["The bands touch, cross or nearly do, so any gap is under 0.05 eV.", "The band edges aren't followed once the gap has closed, so how far the bands overlap or have crossed is unknown.", "The remaining notes are on the crystal's structure and ground state.", "The crystal comes out as a metal with its U, which suits insulators: a U favours moments, and an order of charges or orbitals that would open a gap can be missed."]}, "run_times": {"this_property": ["HSE06 single point with band energies, 2 runs (24 atoms, 50 k-points, bands at 9 k-points, spin-polarised): 77 to 91 s each on 32 vCPUs.", "PBEsol+U single point, 4 runs (24 atoms, 9 k-points, spin-polarised): 6 to 7 s each on 4 vCPUs (AMD EPYC), summing to 25 s.", "PBEsol+U search for the lowest filling of the orbitals (24 atoms, 9 k-points, spin-polarised, light settings): 2.6 min on 4 vCPUs (AMD EPYC).", "Together these used 1.7 vCPU-hours."]}}